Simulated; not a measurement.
{"formula": "La5RuPb3", "space_group": "P6_3/mcm", "property": "Bader charges", "method": {"name": "r²SCAN, with Bader's analysis of the density", "program": "our DFT code", "known_error": "In our tests on over 100 crystals, our DFT code's and VASP's mean charges of an element differed by 0.01 e in the median, and by about 0.3 e at most, in perchlorates, where our DFT code's match a calculation with all the electrons."}, "notes": ["Sites are numbered by element in the order of the structure's list, and are given only where an element's atoms differ by 0.05 e or more.", "A Bader charge is not an oxidation state: in a salt it's usually smaller, and in an alloy it also counts how the atoms share the space.", "Our own script averages the atoms' charges, and gives any maximum of the density on a bond between two like atoms of a non-metal or metalloid to those atoms.", "Electrons between the atoms, as in an electride, count as an atom's unless the density has a maximum there.", "The values leave out spin–orbit coupling."], "values": {"mean_charges_e": {"La": 1.3, "Ru": -1.6, "Pb": -1.63}, "charges_of_unlike_sites_e": {"La1": 1.26, "La2": 1.32}, "mean_basin_volumes_Å3": {"La": 26.2, "Ru": 28.5, "Pb": 44.5}}, "structure": {"cell": {"a": 9.715, "c": 7.17}, "sites": [["La", "4d", "1/3", "2/3", 0], ["La", "6g", 0.2296, 0, 0.25], ["Ru", "2b", 0, 0, 0], ["Pb", "6g", 0.5894, 0, 0.25]], "relaxed_in": "r²SCAN", "starting_structure": "a calculated one from the Materials Project"}, "ground_state": {"method": "r²SCAN", "program": "our DFT code", "energy_above_hull_meV_per_atom": 52, "magnetic_order": "none"}, "run_times": {"this_property": ["Our DFT code, r²SCAN single point with Bader charges (18 atoms, 175 k-points): 54 s on 4 vCPUs (AMD EPYC)."]}}